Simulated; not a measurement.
{"formula": "LiCaGaN2", "space_group": "P2_1/c", "property": "surface energy and band edges", "of": {"face": "(1 0 0)", "termination": "LiGa, with N at 0.54 Å beneath it as cut"}, "method": {"name": "r²SCAN on a slab, with HSE06 for the band edges that are marked so", "program": "dft", "known_error": "In our tests on ten faces, ionisation energies were on average 0.4 eV off in HSE06 and 0.8 in r²SCAN, and up to 1.1 and 1.7 too low (MgO), and seven faces' affinities 0.3 and 0.4 eV off on average, and up to 0.9 and 1.2; the surface energy is untested."}, "notes": ["The band edges are the crystal's own, and leave out the face's states in the gap.", "The cut breaks 9.9 Ga–N (2.00 Å) and 9.9 Li–N (2.15 Å) bonds per nm², for the two new faces together.", "The slab is bare and stoichiometric. A learned potential (PET-OMat) chose its cut and starting positions, from which r²SCAN relaxed it, with its middle held. A reconstruction may have been missed.", "The remaining notes are on the crystal's structure and ground state.", "The gap in r²SCAN is typically 20 to 30% too narrow, by our tests."], "values": {"surface_energy_J_per_m2": 1.16, "ionisation_energy_eV": 3.78, "electron_affinity_eV": 0.98, "ionisation_energy_hse06_eV": 4.1, "electron_affinity_hse06_eV": 0.6, "gap_at_face_eV": 2.0, "empty_surface_states_below_conduction_bottom_eV": 0.8, "tensile_surface_stress_averaged_over_directions_N_per_m": 2.1, "outer_atoms_move_out_from_slab_middle_A": {"Li": 0.18, "Ga": -0.13}}, "structure": {"cell": {"a": 5.77, "b": 6.909, "c": 5.876, "beta": 90.04}, "sites": [["Li", "4e", 0.1317, 0.105, 0.0895], ["Ca", "4e", 0.4778, 0.1269, 0.7573], ["Ga", "4e", 0.1237, 0.6402, 0.0786], ["N", "4e", 0.2209, 0.1111, 0.4299], ["N", "4e", 0.2392, 0.638, 0.402]], "relaxed_in": "r²SCAN", "starting_structure": "a calculated one from the Materials Project", "slab": {"atoms": 60, "thickness_A": 17.3, "surface_cell": {"a": 5.88, "b": 6.91, "gamma": 90.0}}}, "ground_state": {"method": "r²SCAN", "program": "dft", "energy_above_hull_meV_per_atom": 0, "magnetic_order": "none"}, "run_times": {"this_property": ["The learned potential PET-OMat, first guess at the structure, which DFT may not use (20 atoms): 10 s on 4 vCPUs (AMD EPYC).", "The learned potential PET-OMat, screening and relaxations of candidate slabs, 3 runs (at most 128 atoms): from 76 s (1 face) to 10 min (17 faces) on 16 vCPUs (AMD EPYC), summing to 13 min.", "r²SCAN relaxation in a fixed cell, 8 runs (cell with vacuum): from 15 s (40 atoms, 9 k-points, 5 steps) to 54 s (120 atoms, 6 k-points, 4 steps) on 16 vCPUs (AMD EPYC), summing to 3.8 min.", "r²SCAN single point, 9 runs (cell with vacuum): from 10 s (40 atoms, 12 k-points) to 42 s (120 atoms, 6 k-points) on 16 vCPUs (AMD EPYC), summing to 3.2 min.", "r²SCAN single point, 6 runs: from 12 s (20 atoms, 60 k-points) to 29 s (40 atoms, 9 k-points, cell with vacuum) on 4 vCPUs (AMD EPYC), summing to 1.9 min.", "r²SCAN single point with band energies, 4 runs (cell with vacuum): from 41 s (60 atoms, 12 k-points, bands at 22 k-points) to 96 s (120 atoms, 6 k-points, bands at 14 k-points) on 16 vCPUs (AMD EPYC), summing to 4.5 min.", "r²SCAN single point with band energies, 2 runs (20 atoms, bands at 1 k-point): 12 s (36 k-points) and 15 s (48 k-points) on 4 vCPUs (AMD EPYC).", "HSE06 single point, 5 runs: from 19 s (20 atoms, 48 k-points) to 60 s (80 atoms, 2 k-points, cell with vacuum) on 16 vCPUs (AMD EPYC), summing to 3.5 min.", "Together these used 7.6 vCPU-hours.", "These runs were for 4 cuts of its faces together."]}}